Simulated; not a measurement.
{"formula": "RbOsHBr6", "space_group": "P1", "property": "Mössbauer parameters", "of": {"nucleus": "189Os"}, "method": {"name": "r²SCAN+rVV10", "program": "dft", "known_error": "These runs use the DFT code's usual PAW data, as the ground state did."}, "notes": ["The parameters are for atoms at rest. Velocities are for the γ ray of 36.2 keV. The coupling is eQVzz, for the ground level's tabulated quadrupole moment Q of +860 mb (Stone, IAEA, INDC(NDS)-0833, 2021).", "The hyperfine field rests on the calculated magnetic order, leaves out its orbital and dipolar parts, which can be as large, and isn't given as a value. It has hardly been tested at this nucleus, and may be several times off.", "The isomer shift is against a source of ¹⁸⁹Ir, from the density at the nucleus by a straight line that is fitted to the measured shifts of 5 sites. So few sites, none of them in an alloy, make the known error itself unsure, and three of them are complex ions, which we calculated in salts of our own choice. We haven't compared this nucleus's calculated couplings with measured ones.", "Spin–orbit coupling is left out, which can move the gradients at and beside Os. In our tests it moved some heavy elements' by next to nothing, and Bi's in Bi₂Se₃ by over half.", "The gradients are those of the magnetic state, whose order, uneven filling of the orbitals or slight distortion can give a site a gradient or an asymmetry that the structure's symmetry forbids.", "The gradient at Os depends on how its open d shell is filled, which spin–orbit coupling, left out here, can change. In our tests on four salts of Fe with nearly degenerate d orbitals, the splittings were mostly 1.6 to 3 times too large.", "The remaining notes are on the crystal's structure and ground state.", "Without a U, the gap in r²SCAN+rVV10 of a compound with moments on an open d shell can be several times too narrow.", "The magnetic orders were compared without spin–orbit coupling, which is strong on Os, and can change which is lowest.", "r²SCAN+rVV10 can choose the wrong magnetic order, or give one to a crystal that really has none."], "caution": "The crystal's structure or ground state is in some doubt; see the notes after the results.", "values": {"sites": {"Os": {"isomer_shift_mm_per_s": 1.02, "quadrupole_coupling_mm_per_s": 18.77, "Vzz_1e21_V_per_m2": 26.4, "asymmetry": 0.69, "Vzz_axis": "at 31° to its shortest bond (to Br)", "contact_hyperfine_field_T": null}}}, "structure": {"cell": {"a": 6.893, "b": 6.356, "c": 7.263, "alpha": 91.02, "beta": 105.78, "gamma": 115.79}, "sites": [["Rb", "1a", 0, 0, 0], ["Os", "1a", 0.7834, 0.2413, 0.4527], ["H", "1a", 0.7716, 0.7298, 0.4471], ["Br", "1a", 0.013, 0.4936, 0.2615], ["Br", "1a", 0.0099, 0.0152, 0.4997], ["Br", "1a", 0.0587, 0.5152, 0.7585], ["Br", "1a", 0.5156, -0.0367, 0.1452], ["Br", "1a", 0.5567, 0.4662, 0.4071], ["Br", "1a", 0.5487, -0.012, 0.6368]], "relaxed_in": "r²SCAN+rVV10", "starting_structure": "a calculated one from the Alexandria database"}, "ground_state": {"method": "r²SCAN+rVV10", "program": "dft", "energy_above_hull_meV_per_atom": 55, "magnetic_order": "antiferromagnetic"}, "notes_on_the_results": {"notes": ["At Os the calculation gives a contact hyperfine field of size 40.3 T.", "By Löwdin's projections in the DFT code, Os's d orbitals hold 6.54 electrons, and dxy + dx²−y² − (dxz + dyz)/2 − dz² is +0.56, with z along the axis of Vzz. These counts move charge from anions to cations, so they compare only between sites with like neighbours, and to about 0.03 electron. A positive imbalance makes Vzz more positive, but uneven p orbitals, which aren't counted, often outweigh it.", "The remaining notes are on the crystal's structure and ground state.", "The crystal's relaxation moved far from the starting structure.", "By the formula's charges, its Os has four 5d electrons, and in an octahedron spin–orbit coupling usually leaves such an ion with no moment (J = 0). So the real crystal may well have no moments on Os, and no order of them. In our tests K₂OsBr₆ and Ba₂YIrO₆ kept their moments even with the coupling, though both are really non-magnetic (Warzanowski et al., doi:10.1103/PhysRevB.108.125120, 2023; and Hammerath et al., arXiv:1707.06027, 2017)."]}, "run_times": {"this_property": ["r²SCAN+rVV10 single point with electric field gradients (18 atoms, 90 k-points, spin-polarised): 55 s on 16 vCPUs (Intel Xeon).", "r²SCAN+rVV10 single point (18 atoms, 90 k-points, spin-polarised): 1.7 min on 16 vCPUs (Intel Xeon).", "Together these used 42 vCPU-minutes."]}}